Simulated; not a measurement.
{"formula": "MgCr4S8", "space_group": "F-43m", "property": "magnetic ground state among collinear orders", "method": {"name": "r²SCAN", "program": "dft", "known_error": "On metals of V to Ni other than oxides and halides in our tests, it told rightly whether a magnet has a net moment or is an antiferromagnet in 82 of 96, made strong magnets' net moments 14% too large on average, and gave moments to 13 of 22 that have no magnetic order. Its competing phases and elements may have used any of our builds. Put on one zero, their energies agreed within 0.13 meV per atom in nine of ten, but about one magnetic run in fifty ended in another state."}, "notes": ["The moments are spins alone, and a site's is that within a sphere whose radius is about 0.4 of its atom's shortest bond.", "A label such as S1 counts that element's sites, in the structure's order.", "The polarisation is averaged over about 0.1 eV.", "Without a U, r²SCAN can turn an insulating sulfide or selenide with moments into a metal, as r²SCAN did GaV₄S₈ in our tests, though most such metals had no gap in HSE06 either.", "r²SCAN can give a metal moments that are too large, or that the real one lacks, and can choose the wrong order."], "caution": "Some of these results are doubtful; see the notes after them.", "structure": {"cell": {"a": 9.926}, "sites": [["Mg", "4a", 0, 0, 0], ["Cr", "16e", 0.3817, 0.3817, 0.3817], ["S", "16e", 0.1383, 0.1383, 0.1383], ["S", "16e", 0.6197, 0.6197, 0.6197]], "relaxed_in": "r²SCAN", "starting_structure": "a calculated one from the Materials Project"}, "values": {"magnetic_order": "ferromagnetic", "kind_of_order_is_decided_in_this_method": true, "net_moment_μB_per_formula_unit": 10.0, "magnetisation_T": 0.48, "site_moments_μB": {"Cr": 2.61, "S1": -0.16, "S2": -0.19}, "spin_polarisation_at_fermi_level_percent": 100, "whole_band_gap_of_the_insulating_spin_eV": 1.61, "list_of_orders": [{"order": "parallel spins", "energy_meV_per_magnetic_atom": 0}, {"order": "spins opposed in none of the Cr–Cr pairs at 3.32 Å, half at 3.70 Å and half at 6.08 Å", "energy_meV_per_magnetic_atom": 56}, {"order": "spins opposed in none of the Cr–Cr pairs at 3.32 Å, 2/3 at 3.70 Å and 2/3 at 6.08 Å", "energy_meV_per_magnetic_atom": 69}, {"order": "spins opposed in 2/3 of the Cr–Cr pairs at 3.32 Å, none at 3.70 Å and 2/3 at 6.08 Å", "energy_meV_per_magnetic_atom": 76}]}, "ground_state": {"method": "r²SCAN", "program": "dft", "energy_above_hull_meV_per_atom": 81}, "notes_on_the_results": {"notes": ["By their coarse meshes of k-points, the list's energies can be several meV off.", "This is the lowest state found from seven collinear starts. The list's distances and energies, per Cr, are from rougher runs with fewer k-points, on the structure relaxed from parallel spins. With the two compared states relaxed and with the full k-points, the best other state lies 32 meV per Cr higher. The list leaves out further states, from +112 up.", "The best other state, which lay at +56 meV per Cr in the rougher runs, has relaxed into a structure that differs from the ground state's by a strain of up to 1.7% and shifts of up to 0.09 Å. A start with parallel spins that is relaxed from there reaches no clearly lower form.", "The Cr ions lie on a symmetry axis and, by a rough count from the net moment, may have their d level partly filled, and no run started from a Jahn–Teller distortion that alternates from ion to ion. So r²SCAN could have missed a gap that needs such a distortion, or an order of the orbitals or charges.", "It is a half-metal, with its gap in the minority spin."]}}